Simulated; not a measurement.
{"formula": "ReB2", "space_group": "P6_3/mmc", "property": "the elastic constants, and the bulk, shear and Young's moduli", "method": {"name": "small strains, starting from the crystal as relaxed in PBE+D3", "program": "our DFT code", "run_in": "PBE+D3", "as_run": ["Our DFT code strained the relaxed crystal, in PBE+D3."], "in_general": "The cell is strained slightly along each independent direction, its atoms are relaxed, and the elastic constants are read from the stresses, in the ground state's own method and magnetic order. The moduli are Hill's means for a dense polycrystal at 0 K. They say how a perfect crystal gives at first, and nothing of when it yields or breaks. Our DFT code, VASP or ABINIT gives the forces and stresses, and our own scripts fit the constants to them. Outside our DFT code they also relax the atoms, and they correct VASP's stress for its cutoff."}, "notes": ["Our DFT code strained the relaxed crystal, in PBE+D3."], "values": {"bulk_modulus_in_GPa": 355, "shear_modulus_in_GPa": 287, "Young's_modulus_in_GPa": 678}, "structure": {"cell": {"a": 2.888, "c": 7.459}, "sites": [["Re", "2c", "1/3", "2/3", 0.25], ["B", "4f", "1/3", "2/3", 0.5477]], "relaxed_in": "PBE+D3", "starting_structure": "a measured one from the Crystallography Open Database"}, "notes_on_the_results": {"notes": ["Elastic constants in GPa (atoms relaxed under strains of about 2%, x along a and y in the plane of a and b): C₁₁ = 668, C₁₂ = 167, C₁₃ = 128, C₃₃ = 1063, C₄₄ = 277.", "A polycrystal, by Hill's mean: bulk modulus 355 GPa, shear modulus 287 GPa, Young's modulus 678 GPa, Poisson's ratio 0.18."]}, "run_times": {"this_calculation": ["Our DFT code, PBE+D3 relaxation in a fixed cell for the elastic constants, 4 runs (6 atoms, 4,761 k-points): from 3 s (3 steps) to 26 s (4 steps) on 16 vCPUs, summing to 58 s."]}}